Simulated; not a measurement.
{"material": "amorphous SiO₂/largely crystalline HfO₂ with an oxide layer of 75% In and 25% Ho", "family": "dipole layers between amorphous silica and largely crystalline hafnia", "design": {"dopant": "Ho", "codopant": "In", "share": 75}, "added_cations_1e14_per_cm2": {"Ho": 1.81, "In": 5.44}, "method": "Learned potentials made this structure. NEP89 quenched the two films, and PET-MAD relaxed them, and then, with every mass set to 25 u, melted the middle of the stack at 5000 K, held it at 3200 K for 4.5 ps, cooled it to 1400 K in 9 ps and then to 100 K, and relaxed it. r²SCAN in our DFT code at 500 eV (PAW, Γ point, dipole correction) then relaxed it for up to 12 steps, towards 0.12 eV/Å. Atoms tagged 0 stayed where the potentials put them, and those tagged 2 moved as one body. The undoped stacks' and crystalline oxides' values were calculated beforehand in our DFT code, with the same PAW files. A threshold shift is the vacuum step of a blank, which is the same stack with a layer of HfO₂, less this stack's. The learned potential is poor for open 4f shells, so it melted Y in place of Ho, and only the DFT relaxation tells the two apart. There Ho is trivalent, with its 4f electrons held in the core, so their levels are left out of the gap.", "check_against_measurements": "This method missed its check: for six elements, differences between mean shifts were 0.32 V off, where 0.25 was allowed and predicting no change gives 0.44. That supports a large change's direction, and not its size. The other quantities are unchecked. No measured shift was compared for Ho. No measured shift was compared for In.", "limits": "There is no silicon channel, gate metal or fixed charge, and the layer was put at the interface by hand. The potentials have no explicit long-range electrostatics. PET-MAD's energies favour large dipoles more than r²SCAN's do, so it probably exaggerates differences between layers. The slab's free faces can set its gap. The melt's height is fixed by an assumed volume for each oxide, which the added thickness mostly repeats.", "note": "This is one small glass. Its step scatters from glass to glass by 0.6 to 1.2 V, depending on the layer, so only the mean of many is a prediction. A state's shares are as our DFT code divides it among the atoms, and another division would give other shares.", "caution": "Some of these results are doubtful; see the notes after them.", "zero_of_the_shifts": "The blank only adds HfO₂ to HfO₂, which should shift nothing, yet its vacuum step lies 0.26 ± 0.05 V from that of the stack with no layer, for an unknown cause. So the zero of these shifts is unsure by about that much, and those from the blank were mostly more negative than the measured ones. This layer's mean shift is negative from the blank and positive from the stack with no layer, so the calculation doesn't show which way it moves a threshold.", "threshold_shift_of_all_cells_V": {"mean": -0.193, "standard_error": 0.067, "cells": 126, "mean_from_the_stack_with_no_layer": 0.059}, "r2SCAN": {"vacuum_step_hafnia_less_silica_eV": -1.375, "slab_gap_eV": 3.362, "highest_filled_state_shares": {"O": 0.95, "Si": 0.0, "Hf": 0.03, "Ho": 0.0, "In": 0.02}, "lowest_empty_state_shares": {"O": 0.55, "Si": 0.03, "Hf": 0.08, "Ho": 0.01, "In": 0.33}, "threshold_shift_V": -0.552, "largest_force_left_eV_per_angstrom": 0.111, "dopants": {"Ho": {"effective_coordination_number": 5.76, "oxygen_bond_angstrom": 2.295, "share_of_its_oxygens_on_Si": 0.23, "share_of_its_oxygens_on_Hf": 0.77}, "In": {"effective_coordination_number": 4.42, "oxygen_bond_angstrom": 2.1, "share_of_its_oxygens_on_Si": 0.59, "share_of_its_oxygens_on_Hf": 0.55}}, "Si_O_Si_bridges": 40, "oxygens_on_one_Si": 16, "O_O_bonds": 0}, "structure_from_the_learned_potentials": {"cell_angstrom": [10.5, 10.5, 29.0], "elements": "O O O O Si O O Si Si Si O O Si O O O O Si Si O O O O O Si Si O Si O O O O O Si Si Si O Si Si Si Si O O O O O O Si O O O O O O O O O O Si Si Si O O Si O O Si O O O Si O O O O O Hf O O Hf O O O O Hf O O O O O O O Hf O Hf O Hf O O Hf O O Hf Hf Hf Hf O Hf Hf O O Hf O O Hf O O O O O O Hf Hf O Hf O O O O O Hf Hf Hf O O Hf O Hf O O Hf O O O O Ho In O In O O O In O O O In In O In O O Ho O", "tags": "10110100000110001001000101100101011111111000110110010101111011101001000121111222212212211111221112221112111221121212212121112112121222221221122211111111111111111111", "positions_angstrom": [[1.922, 5.922, 10.657], [8.428, 9.501, 7.422], [1.202, 2.661, 9.607], [10.34, 7.783, 16.558], [6.46, 1.243, 5.946], [7.958, 8.558, 12.815], [7.334, 5.438, 5.663], [0.918, 10.482, 6.46], [5.293, 10.36, 8.19], [8.407, 6.592, 6.121], [3.147, 2.494, 6.029], [7.622, 7.412, 15.277], [7.208, 8.102, 11.36], [2.041, 4.934, 5.999], [6.105, 4.55, 7.912], [6.341, 0.931, 7.538], [5.052, 0.046, 9.747], [0.314, 2.493, 8.272], [7.405, 8.448, 8.118], [1.663, 10.079, 10.325], [0.814, 1.424, 7.182], [8.409, 8.034, 5.29], [5.873, 8.886, 7.729], [4.562, 5.351, 9.979], [0.693, 5.272, 6.866], [5.118, 10.388, 11.339], [5.629, 1.373, 11.926], [3.574, 0.929, 6.074], [9.287, 2.164, 8.666], [5.422, 2.86, 9.799], [3.861, 0.274, 7.55], [3.686, 10.169, 12.011], [2.281, 0.068, 5.562], [0.59, 9.4, 9.283], [4.758, 0.43, 18.388], [1.976, 10.384, 14.699], [7.663, 10.147, 15.005], [0.654, 6.327, 9.646], [9.085, 1.124, 9.9], [7.255, 8.732, 14.309], [2.162, 0.118, 11.774], [7.872, 6.982, 7.613], [10.147, 10.115, 5.511], [5.003, 0.852, 5.276], [5.911, 9.05, 11.617], [0.39, 7.914, 9.831], [0.218, 3.897, 7.531], [6.515, 2.318, 10.883], [2.059, 1.739, 11.81], [9.927, 5.966, 6.096], [1.153, 6.205, 8.094], [3.901, 7.169, 11.848], [7.592, 0.254, 5.285], [1.463, 10.145, 13.152], [3.555, 4.084, 8.039], [7.526, 1.224, 10.259], [6.225, 5.08, 14.479], [7.112, 3.535, 11.772], [0.772, 2.488, 11.173], [6.264, 4.364, 6.281], [3.519, 5.796, 11.125], [9.705, 10.202, 9.515], [9.864, 5.501, 10.072], [4.898, 4.13, 8.953], [9.925, 1.575, 11.208], [6.743, 2.852, 5.831], [3.355, 4.049, 6.414], [3.842, 9.572, 18.208], [0.94, 9.397, 7.664], [4.732, 4.597, 5.725], [8.635, 9.6, 5.813], [7.576, 8.487, 9.772], [4.568, 9.479, 21.909], [2.9, 9.074, 15.018], [5.667, 0.106, 16.998], [0.455, 4.981, 16.108], [2.498, 5.318, 16.206], [7.336, 0.732, 23.669], [2.038, 9.477, 21.703], [0.796, 2.479, 23.291], [7.336, 7.735, 23.68], [4.382, 6.941, 15.885], [7.336, 4.228, 23.675], [4.893, 4.233, 23.717], [6.238, 5.891, 16.217], [4.893, 7.727, 23.72], [4.572, 2.481, 21.904], [9.905, 6.021, 18.778], [6.904, 2.286, 17.777], [5.778, 0.521, 19.631], [0.759, 4.003, 19.554], [8.322, 7.796, 19.865], [6.041, 2.48, 23.298], [9.815, 9.478, 21.912], [3.841, 2.554, 16.16], [3.256, 4.346, 20.018], [7.688, 5.83, 19.26], [4.894, 0.732, 23.72], [7.287, 5.988, 21.72], [6.04, 9.479, 23.301], [2.518, 6.15, 18.084], [2.354, 3.477, 17.26], [2.316, 9.238, 19.626], [0.791, 5.98, 23.294], [4.481, 5.698, 18.97], [2.205, 2.582, 19.274], [8.402, 1.016, 20.099], [3.453, 7.729, 22.189], [6.036, 5.98, 23.301], [8.496, 3.995, 19.869], [3.442, 7.526, 20.065], [8.7, 7.731, 22.202], [4.714, 4.759, 17.172], [7.286, 9.481, 21.716], [10.211, 0.47, 17.183], [4.57, 5.981, 21.901], [10.148, 4.233, 23.722], [0.802, 7.818, 19.952], [2.09, 7.733, 23.667], [2.886, 0.698, 20.065], [9.816, 5.983, 21.908], [9.968, 8.092, 18.409], [7.012, 2.596, 19.668], [0.574, 1.839, 18.303], [3.456, 4.231, 22.186], [8.71, 9.723, 17.89], [2.134, 6.371, 14.407], [2.043, 2.482, 21.703], [5.69, 2.322, 15.14], [2.09, 4.226, 23.66], [1.377, 5.875, 19.733], [3.458, 0.73, 22.186], [8.704, 4.232, 22.2], [10.149, 0.731, 23.72], [9.819, 2.483, 21.908], [0.795, 9.477, 23.293], [2.953, 1.138, 15.115], [8.706, 0.731, 22.198], [2.089, 0.727, 23.657], [9.829, 5.832, 13.316], [7.156, 1.304, 16.054], [2.04, 5.986, 21.707], [10.147, 7.728, 23.724], [7.292, 2.485, 21.714], [5.595, 8.757, 14.335], [5.176, 3.682, 13.381], [3.824, 7.563, 13.812], [3.426, 4.606, 12.243], [4.57, 8.968, 16.266], [0.321, 3.752, 12.025], [6.065, 6.843, 18.367], [3.444, 4.01, 14.881], [9.637, 6.474, 15.246], [0.891, 9.642, 18.296], [7.12, 6.512, 11.456], [9.056, 1.955, 16.395], [8.646, 5.17, 11.7], [7.464, 9.743, 19.587], [7.898, 5.23, 17.273], [1.358, 5.164, 12.981], [4.011, 1.843, 18.13], [6.029, 4.511, 19.642], [9.916, 3.854, 17.749], [0.648, 0.024, 15.558]]}, "structure_after_r2SCAN": {"cell_angstrom": [10.5, 10.5, 29.0], "elements": "O O O O Si O O Si Si Si O O Si O O O O Si Si O O O O O Si Si O Si O O O O O Si Si Si O Si Si Si Si O O O O O O Si O O O O O O O O O O Si Si Si O O Si O O Si O O O Si O O O O O Hf O O Hf O O O O Hf O O O O O O O Hf O Hf O Hf O O Hf O O Hf Hf Hf Hf O Hf Hf O O Hf O O Hf O O O O O O Hf Hf O Hf O O O O O Hf Hf Hf O O Hf O Hf O O Hf O O O O Ho In O In O O O In O O O In In O In O O Ho O", "tags": "10110100000110001001000101100101011111111000110110010101111011101001000121111222212212211111221112221112111221121212212121112112121222221221122211111111111111111111", "positions_angstrom": [[1.895, 5.869, 10.621], [8.428, 9.501, 7.422], [1.199, 2.601, 9.613], [10.454, 7.52, 16.375], [6.46, 1.243, 5.946], [8.021, 8.418, 12.712], [7.334, 5.438, 5.663], [0.918, 10.482, 6.46], [5.293, 10.36, 8.19], [8.407, 6.592, 6.121], [3.147, 2.494, 6.029], [7.62, 7.238, 15.157], [7.204, 8.05, 11.296], [2.041, 4.934, 5.999], [6.105, 4.55, 7.912], [6.341, 0.931, 7.538], [5.031, 0.04, 9.738], [0.314, 2.493, 8.272], [7.405, 8.448, 8.118], [1.714, 10.024, 10.263], [0.814, 1.424, 7.182], [8.409, 8.034, 5.29], [5.873, 8.886, 7.729], [4.578, 5.388, 9.913], [0.693, 5.272, 6.866], [5.134, 10.368, 11.323], [5.653, 1.357, 11.883], [3.574, 0.929, 6.074], [9.287, 2.164, 8.666], [5.384, 2.841, 9.784], [3.861, 0.274, 7.55], [3.716, 10.15, 12.007], [2.281, 0.068, 5.562], [0.594, 9.366, 9.27], [4.784, 0.212, 18.204], [1.99, 10.179, 14.593], [7.736, 9.973, 14.876], [0.622, 6.308, 9.631], [9.08, 1.089, 9.868], [7.306, 8.567, 14.194], [2.177, 0.019, 11.733], [7.872, 6.982, 7.613], [10.147, 10.115, 5.511], [5.003, 0.852, 5.276], [5.959, 9.054, 11.586], [0.365, 7.89, 9.832], [0.218, 3.897, 7.531], [6.527, 2.273, 10.801], [2.027, 1.63, 11.821], [9.927, 5.966, 6.096], [1.153, 6.205, 8.094], [3.839, 7.235, 11.68], [7.592, 0.254, 5.285], [1.469, 9.926, 13.05], [3.555, 4.084, 8.039], [7.509, 1.16, 10.179], [6.367, 4.836, 14.262], [7.141, 3.483, 11.665], [0.758, 2.396, 11.176], [6.264, 4.364, 6.281], [3.517, 5.807, 11.044], [9.72, 10.18, 9.49], [9.843, 5.466, 10.045], [4.898, 4.13, 8.953], [9.893, 1.514, 11.198], [6.743, 2.852, 5.831], [3.355, 4.049, 6.414], [3.926, 9.317, 18.001], [0.94, 9.397, 7.664], [4.732, 4.597, 5.725], [8.635, 9.6, 5.813], [7.608, 8.484, 9.748], [4.674, 9.186, 21.644], [2.962, 8.914, 14.93], [5.716, -0.082, 16.81], [0.487, 4.725, 15.861], [2.506, 5.12, 15.979], [7.442, 0.44, 23.404], [2.144, 9.184, 21.438], [0.902, 2.186, 23.026], [7.442, 7.442, 23.415], [4.461, 6.702, 15.659], [7.442, 3.935, 23.41], [4.999, 3.94, 23.452], [6.288, 5.639, 15.998], [4.999, 7.434, 23.455], [4.678, 2.188, 21.639], [9.995, 5.741, 18.546], [6.838, 2.112, 17.537], [5.831, 0.3, 19.427], [0.831, 3.729, 19.357], [8.4, 7.501, 19.641], [6.147, 2.187, 23.033], [9.921, 9.186, 21.647], [3.868, 2.359, 15.961], [3.348, 4.072, 19.764], [7.791, 5.553, 19.005], [5.0, 0.439, 23.455], [7.393, 5.695, 21.455], [6.146, 9.186, 23.036], [2.595, 5.908, 17.853], [2.378, 3.275, 17.054], [2.39, 8.954, 19.378], [0.897, 5.687, 23.029], [4.568, 5.442, 18.746], [2.272, 2.315, 19.059], [8.489, 0.728, 19.803], [3.559, 7.437, 21.924], [6.142, 5.688, 23.036], [8.593, 3.706, 19.582], [3.555, 7.242, 19.808], [8.806, 7.438, 21.937], [4.793, 4.508, 16.953], [7.392, 9.188, 21.451], [10.194, 0.231, 17.043], [4.676, 5.689, 21.636], [10.254, 3.94, 23.457], [0.9, 7.527, 19.732], [2.196, 7.44, 23.402], [3.017, 0.407, 19.803], [9.922, 5.69, 21.643], [10.046, 7.827, 18.21], [7.085, 2.333, 19.423], [0.65, 1.588, 18.096], [3.562, 3.938, 21.921], [8.737, 9.398, 17.667], [2.16, 6.265, 14.264], [2.149, 2.189, 21.438], [5.685, 2.123, 14.902], [2.196, 3.934, 23.395], [1.459, 5.596, 19.49], [3.564, 0.437, 21.921], [8.81, 3.939, 21.936], [10.255, 0.438, 23.455], [9.925, 2.19, 21.643], [0.901, 9.184, 23.028], [2.923, 0.975, 14.937], [8.812, 0.438, 21.933], [2.195, 0.435, 23.392], [9.775, 5.786, 13.193], [7.163, 1.152, 15.839], [2.146, 5.693, 21.442], [10.253, 7.435, 23.459], [7.398, 2.193, 21.449], [5.651, 8.602, 14.189], [5.156, 3.537, 13.214], [3.84, 7.447, 13.663], [3.481, 4.639, 12.17], [4.685, 8.72, 16.112], [0.32, 3.662, 12.01], [6.159, 6.584, 18.133], [3.485, 3.832, 14.692], [9.57, 6.2, 15.178], [0.911, 9.416, 18.141], [7.026, 6.465, 11.34], [9.07, 1.759, 16.283], [8.56, 5.139, 11.631], [7.49, 9.463, 19.335], [8.02, 5.016, 16.985], [1.302, 5.165, 12.824], [4.032, 1.614, 17.905], [6.124, 4.253, 19.409], [10.048, 3.581, 17.525], [0.655, -0.209, 15.443]]}, "notes_on_the_results": {"known_limit": "Where our DFT code holds a lanthanide's 4f shell in the core, it uses pslibrary's PAW files with an added f projector. That projector was set by agreement with VASP, so a repeat in VASP isn't wholly independent. "}, "run_times": ["melt and quench of 2 cells with the learned potential PET-MAD, 64 runs (164 atoms): 1,989 to 6,169 s each on 4 vCPUs (AMD EPYC, Intel Xeon).", "r²SCAN relaxation in our DFT code, 128 runs (164 atoms): 141 to 1,187 s each on 16 vCPUs (AMD EPYC, Intel Xeon).", "HSE06 single point in our DFT code, 4 runs (164 atoms): 423 to 1,317 s each on 16 vCPUs (AMD EPYC, Intel Xeon)."]}